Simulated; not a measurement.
{"formula": "Ga2V2O7", "space_group": "C2/c", "property": "band gap and magnetic moments under pressure", "method": {"name": "r²SCAN+U (U = 1 eV on V), from cells of slightly less and more volume with the shape and atoms relaxed, at 0 K", "program": "dft", "known_error": "In our tests of r²SCAN on nine mostly stiff crystals without moments, the gap's dE/d ln V was on average 1.0 eV from the measured one and its dE/dP 7 meV per GPa, though a soft crystal's error per GPa can be many times that, and those tests say nothing of a magnet's slopes."}, "notes": ["The remaining notes are on the crystal's structure and ground state.", "r²SCAN+U can choose the wrong magnetic order, or give one to a crystal that really has none.", "A U can give moments to a compound with one d electron that really has none, as it does the metal SrVO₃, and VO₂, whose ions really pair."], "caution": "Some of these results are doubtful; see the notes after them.", "structure": {"cell": {"a": 6.426, "b": 8.319, "c": 10.155, "beta": 105.02}, "sites": [["Ga", "8f", 0.0394, 0.1777, 0.4899], ["V", "8f", 0.2394, 0.4756, 0.1973], ["O", "4e", 0, 0.4998, 0.25], ["O", "8f", 0.053, 0.0263, 0.6313], ["O", "8f", 0.1882, 0.2969, 0.1085], ["O", "8f", 0.2231, 0.3423, 0.5915]], "relaxed_in": "r²SCAN+U (U = 1 eV on V)", "starting_structure": "a calculated one from the Alexandria database"}, "values": {"gap_slope_with_pressure_meV_per_GPa": null, "gap_slope_with_log_volume_eV": null, "least_direct_gap_slope_with_log_volume_eV": 1.1, "log_moment_slope_with_log_volume": -0.07, "hydrostatic_bulk_modulus_GPa": 124}, "ground_state": {"method": "r²SCAN+U", "program": "dft", "energy_above_hull_meV_per_atom": 77, "band_gap_eV": 0.83, "magnetic_order": "ferromagnetic", "kind_of_order_is_decided_in_this_method": false}, "notes_on_the_results": {"notes": ["With 2% less and more volume (steps of 0.02 in ln V), and the shape and atoms relaxed, in the same magnetic order, the pressure changes by +2.59 and −2.37 GPa, which is a bulk modulus of 124 GPa. Each 1% of volume changes a by 0.64%, b by 0.20% and c by 0.27%, and the angles too.", "The r²SCAN+U gap changes by −38 meV when squeezed and by +30 meV when stretched. Those make no single slope. The squeezed side alone gives a dE/d ln V of 1.89 eV and the stretched side 1.49, and neither counts as a result.", "The least direct gap changes by −26 meV when squeezed and by +18 meV when stretched, so its dE/d ln V is 1.10 eV and its dE/dP is −8.9 meV per GPa.", "The integral of the spin density's size, which is 0.23 μB per atom, changes by +0.24% when squeezed and by −0.05% when stretched, so d ln m/d ln V is −0.07. The net moment doesn't change.", "The remaining notes are on the crystal's structure and ground state.", "The magnetic order is undecided, since the lowest states are too close to rank with confidence.", "The gap depends on the order: in r²SCAN+U and on the same k-points, another state, with opposed spins and no net moment, has a gap that is 0.25 eV wider."]}, "run_times": {"this_property": ["r²SCAN+U relaxation in a fixed cell, 7 runs (22 atoms, 144 k-points, spin-polarised): from 27 s (1 step) to 82 s (6 steps) on 16 vCPUs (AMD EPYC), summing to 6.9 min.", "r²SCAN+U single point with band energies, 3 runs (22 atoms, 144 k-points, bands at 56 k-points, spin-polarised): 23 to 28 s each on 16 vCPUs (AMD EPYC), summing to 75 s.", "Together these used 2.2 vCPU-hours."]}}